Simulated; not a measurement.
{"material": "Pnma Nb₂C(100) on Pnma Ni₂Si(001)", "family": "joints between two conductors", "design": {"substrate": "Ni2Si", "film": "Nb2C", "fit": 1}, "method": "One abrupt interface between two stoichiometric slabs in vacuum, at 0 K, with the film strained to the substrate. Indices are on the axes of each space group's standard setting. Each crystal was relaxed beforehand in r²SCAN+rVV10 in VASP. The learned potential PET-MAD ranked its faces and endings, and with D3 chose the arrangement, and but for magnetic metals and some other magnets set the film's thinning and inner displacements and each slab's far face, which DFT holds as they are. r²SCAN+rVV10 in our DFT code (PAW, 480 eV, dipole correction) relaxed up to 6 Å on each side of the interface, and the same atoms of each slab alone, for up to three pairs of endings. The values are those of the pair with the highest work of separation less the cost of its two cuts, which is the potential's less what the bare slabs gain in DFT.", "check_against_measurements": {"summary": "The works were compared with published values for 30 pairs. The 6 pairs of solid elements, whose values rest on estimated surface energies, were 0.27 J/m² off (root mean square), but the 24 of a metal on a carbide, nitride or boride, mostly measured as liquid drops and then raised by 28% (the median by which the solid metals' calculated surface energies exceed their liquids' measured surface tensions), were 1.3 J/m² too high on average, and their differences hardly beat predicting none (1.15 against 1.26 J/m²). The work functions of 41 faces, nearly all of elements, were 0.31 eV off, and 0.11 eV too low on average. Works between other compounds, and the distance, are unchecked. About a fifth of the library was added after this comparison: most of its magnets, ordered alloys and semimetals, every crystal of over 24 atoms, and those with Pr, Nd or a noble gas.", "properties": {"work of separation": {"bar": "missed, with an error in a change of 1.18 J/m², against a bar of 0.45 and 1.44 for predicting no change", "least_change_taken_as_resolved": "1.45 J/m²"}, "contact potential": {"bar": "missed, with an error in a change of 0.41 eV, against a bar of 0.30 and 0.82 for predicting no change", "least_change_taken_as_resolved": "0.45 eV"}}}, "warnings": ["Nothing tests how far the two crystals would react in time, or whether this interface could be grown. Other faces, endings or oxygen contents can give very different values."], "substrate": {"formula": "Ni2Si", "space_group": "Pnma", "lattice_lengths_A": [4.913, 3.698, 6.996], "face": "(001)", "cells_in_the_ending": 1, "outer_planes_before_relaxing": "Ni, Si at 0.6 Å, Ni at 1.0 Å, Ni at 1.9 Å", "on_the_relaxed_bare_face": "each element's outermost atom lies at a depth of 0.0 Å for Ni and 0.4 Å for Si", "bare_work_function_eV": 4.74}, "film": {"formula": "Nb2C", "space_group": "Pnma", "lattice_lengths_A": [10.951, 3.088, 4.964], "face": "(100)", "cells_in_the_ending": 1, "outer_planes_before_relaxing": "Nb, C at 0.9 Å, Nb at 1.7 Å, Nb at 2.7 Å", "on_the_relaxed_bare_face": "each element's outermost atom lies at a depth of 0.0 Å for Nb and 0.6 Å for C", "note": "The lattice lengths are the unstrained crystal's, and the bare levels the strained film's.", "bare_work_function_eV": 3.48}, "fit": "6 cells of Nb₂C(100) on 5 of Ni₂Si(001), with [001] along [100], in 90.8 Å² and 228 atoms; the film is strained by −0.2% and −1.0% in the plane and +0.6% along its normal", "values": {"work_of_separation_J_per_m2": 4.56, "shortest_distance_across_A": 1.97, "contact_potential_eV": -1.26}, "standard_errors": {"work_of_separation_J_per_m2": 0.03, "contact_potential_eV": 0.08, "shortest_distance_across_A": 0.02}, "definitions": {"work_of_separation_J_per_m2": "The energy to part the interface into two relaxed slabs, with the film still strained.", "shortest_distance_across_A": "The shortest distance between an atom of the substrate and one of the film.", "contact_potential_eV": "The film's work function less the substrate's, on the bare faces that join.", "standard_errors": "Rough allowances for tied endings, a field in a slab, charge in r²SCAN's bands or a semimetal's gap on the k-mesh. They aren't statistical, and leave out the method's own error."}, "search": ["the learned potential PET-MAD, with D3's dispersion, relaxed 96 placings of 6 pairs of endings, and has a work of separation of 4.67 J/m² for this one", "Ni₂Si ends, before relaxing and in one cell of its face, in Ni, Si at 0.6 Å, Ni at 1.0 Å, Ni at 1.9 Å", "Nb₂C ends, before relaxing and in one cell of its face, in Nb, C at 0.9 Å, Nb at 1.7 Å, Nb at 2.7 Å"], "other_endings": ["in the same DFT with Ni₂Si ending in Ni, Si at 0.4 Å, Ni at 1.0 Å, Ni at 1.6 Å, which ranks 0.05 J/m² behind: contact potential −1.09 eV and work of separation 4.51 J/m², with a bare work function of 4.58 eV for Ni₂Si and C–Ni nearest across (its joined cell's furthest atom, of Ni, moved 2.88 Å; less sure, for a rearranged joined cell)", "in the same DFT with Nb₂C ending in another arrangement of the same planes, which ranks 0.14 J/m² behind: contact potential −1.35 eV and work of separation 4.58 J/m², with a bare work function of 3.39 eV for Nb₂C and C–Ni nearest across (its joined cell's furthest atom, of Ni, moved 0.62 Å)", "another pair of endings ties with the first, in this ranking or in the potential's alone, so its values could have come first"], "bonding": "shortest distance across 1.97 Å (C–Ni, the film's atom first); contacts within 1.17 times their covalent radii and 0.7 Å of both atoms' shortest: C–Ni 5.5 per nm² at 1.97–2.18 Å, Nb–Ni 18.7 per nm² at 2.43–3.17 Å, Nb–Si 8.8 per nm² at 2.61–3.21 Å", "structure": {"cell_A": [[0.0, 4.913, 0.0], [-18.49, 0.0, 0.0], [0.0, 0.0, 43.2]], "symbols": "Ni Si Ni Ni Si Ni Ni Si Ni Ni Si Ni Ni Si Ni Ni Si Ni Ni Si Ni Ni Si Ni Ni Si Ni Ni Si Ni Ni Si Ni Ni Si Ni Ni Si Ni Ni Si Ni Ni Si Ni Ni Si Ni Ni Si Ni Ni Si Ni Ni Si Ni Ni Si Ni Ni Si Ni Ni Si Ni Ni Si Ni Ni Si Ni Ni Si Ni Ni Si Ni Ni Si Ni Ni Si Ni Ni Si Ni Ni Si Ni Ni Si Ni Ni Si Ni Ni Si Ni Ni Si Ni Ni Si Ni Ni Si Ni Ni Si Ni Ni Si Ni Ni Si Ni Ni Si Ni Nb C Nb Nb C Nb Nb C Nb Nb C Nb Nb C Nb Nb C Nb Nb C Nb Nb C Nb Nb C Nb Nb C Nb Nb C Nb Nb C Nb Nb C Nb Nb C Nb Nb C Nb Nb C Nb Nb C Nb Nb C Nb Nb C Nb Nb C Nb Nb C Nb Nb C Nb Nb C Nb Nb C Nb Nb C Nb Nb C Nb Nb C Nb Nb C Nb Nb C Nb Nb C Nb Nb C Nb Nb C Nb Nb C Nb Nb C Nb Nb C Nb Nb C Nb", "substrate_atoms": 120, "positions_from_the_learned_potential_A": [[-13.87, 4.71, 6.89], [-12.02, 0.96, 7.37], [-12.02, 3.28, 7.75], [-13.87, 1.69, 8.55], [-13.87, 3.92, 8.97], [-12.02, 0.26, 9.66], [-12.02, 2.71, 10.21], [-13.87, 1.48, 10.85], [-13.87, 4.1, 11.24], [-12.02, 0.84, 12.08], [-12.02, 3.48, 12.46], [-13.87, 2.25, 13.1], [-13.87, 4.7, 13.71], [-12.02, 1.03, 14.36], [-12.01, 3.3, 14.73], [-13.85, 1.62, 15.58], [-13.86, 3.92, 15.95], [-12.01, 0.2, 16.6], [-11.99, 2.67, 17.14], [-13.83, 1.54, 17.9], [-13.87, 4.11, 18.31], [-12.03, 0.79, 19.02], [-12.04, 3.24, 19.4], [-14.04, 2.33, 20.31], [-10.17, 4.71, 6.89], [-8.32, 0.96, 7.37], [-8.32, 3.28, 7.75], [-10.17, 1.69, 8.55], [-10.17, 3.92, 8.97], [-8.32, 0.26, 9.66], [-8.32, 2.71, 10.21], [-10.17, 1.48, 10.85], [-10.17, 4.1, 11.24], [-8.32, 0.84, 12.08], [-8.32, 3.48, 12.46], [-10.17, 2.25, 13.1], [-10.17, 4.7, 13.71], [-8.32, 1.03, 14.36], [-8.32, 3.3, 14.74], [-10.16, 1.62, 15.58], [-10.16, 3.91, 15.97], [-8.32, 0.2, 16.62], [-8.33, 2.65, 17.16], [-10.15, 1.42, 17.87], [-10.16, 4.03, 18.31], [-8.32, 0.76, 19.1], [-8.32, 3.17, 19.48], [-10.27, 2.13, 20.16], [-6.47, 4.71, 6.89], [-4.62, 0.96, 7.37], [-4.62, 3.28, 7.75], [-6.47, 1.69, 8.55], [-6.47, 3.92, 8.97], [-4.63, 0.26, 9.66], [-4.62, 2.71, 10.21], [-6.47, 1.48, 10.85], [-6.47, 4.1, 11.24], [-4.62, 0.84, 12.08], [-4.62, 3.48, 12.46], [-6.47, 2.25, 13.1], [-6.47, 4.7, 13.71], [-4.62, 1.03, 14.36], [-4.63, 3.3, 14.72], [-6.48, 1.62, 15.58], [-6.48, 3.91, 15.97], [-4.63, 0.21, 16.6], [-4.66, 2.67, 17.12], [-6.5, 1.44, 17.89], [-6.49, 4.04, 18.32], [-4.62, 0.81, 19.01], [-4.59, 3.24, 19.36], [-6.35, 2.15, 20.19], [-2.77, 4.71, 6.89], [-0.93, 0.96, 7.37], [-0.93, 3.28, 7.75], [-2.78, 1.69, 8.55], [-2.77, 3.92, 8.97], [-0.93, 0.26, 9.66], [-0.93, 2.71, 10.21], [-2.77, 1.48, 10.85], [-2.77, 4.1, 11.24], [-0.92, 0.84, 12.08], [-0.92, 3.48, 12.46], [-2.77, 2.25, 13.1], [-2.77, 4.7, 13.71], [-0.92, 1.03, 14.36], [-0.93, 3.31, 14.7], [-2.79, 1.62, 15.57], [-2.78, 3.92, 15.95], [-0.93, 0.21, 16.58], [-0.94, 2.69, 17.03], [-2.81, 1.56, 17.89], [-2.77, 4.13, 18.31], [-0.94, 0.92, 18.92], [-0.9, 3.24, 19.2], [-2.62, 2.36, 20.32], [-17.57, 4.71, 6.89], [-15.72, 0.96, 7.37], [-15.72, 3.28, 7.75], [-17.57, 1.69, 8.55], [-17.57, 3.92, 8.97], [-15.72, 0.26, 9.66], [-15.72, 2.71, 10.21], [-17.57, 1.48, 10.85], [-17.57, 4.1, 11.24], [-15.72, 0.84, 12.08], [-15.72, 3.48, 12.46], [-17.57, 2.25, 13.1], [-17.57, 4.7, 13.71], [-15.72, 1.03, 14.36], [-15.71, 3.31, 14.7], [-17.56, 1.63, 15.57], [-17.56, 3.92, 15.95], [-15.71, 0.21, 16.58], [-15.7, 2.69, 17.05], [-17.56, 1.62, 17.88], [-17.57, 4.21, 18.33], [-15.7, 0.9, 18.93], [-15.75, 3.24, 19.23], [-17.59, 2.38, 20.32], [-11.47, 2.34, 36.31], [-9.93, 3.6, 35.73], [-11.47, 4.87, 34.85], [-9.93, 2.36, 33.75], [-11.47, 1.09, 32.92], [-9.93, 4.75, 32.09], [-11.47, 2.28, 31.06], [-9.93, 1.01, 30.21], [-11.47, 4.67, 29.33], [-9.93, 2.21, 28.3], [-11.47, 3.47, 27.43], [-9.93, 4.74, 26.57], [-11.48, 2.27, 25.56], [-9.94, 3.5, 24.72], [-11.45, 4.78, 23.85], [-9.9, 2.27, 22.83], [-11.45, 1.08, 21.89], [-9.96, 4.66, 21.11], [-14.55, 2.34, 36.31], [-13.01, 3.6, 35.73], [-14.55, 4.87, 34.85], [-13.01, 2.36, 33.75], [-14.56, 1.09, 32.92], [-13.01, 4.75, 32.09], [-14.56, 2.28, 31.06], [-13.01, 1.01, 30.21], [-14.56, 4.67, 29.33], [-13.01, 2.21, 28.3], [-14.56, 3.47, 27.43], [-13.01, 4.74, 26.57], [-14.56, 2.31, 25.54], [-13.01, 3.56, 24.71], [-14.53, 4.86, 23.87], [-12.94, 2.39, 22.82], [-14.55, 1.21, 21.94], [-13.09, 4.82, 21.18], [-17.64, 2.34, 36.31], [-16.09, 3.6, 35.73], [-17.63, 4.87, 34.85], [-16.09, 2.36, 33.75], [-17.64, 1.09, 32.92], [-16.1, 4.75, 32.09], [-17.64, 2.28, 31.06], [-16.1, 1.01, 30.21], [-17.64, 4.67, 29.33], [-16.1, 2.21, 28.3], [-17.64, 3.47, 27.43], [-16.1, 4.74, 26.57], [-17.64, 2.33, 25.54], [-16.09, 3.6, 24.69], [-17.64, 4.9, 23.87], [-16.06, 2.49, 22.77], [-17.64, 1.26, 21.96], [-16.14, 0.0, 21.18], [-2.23, 2.34, 36.31], [-0.68, 3.6, 35.73], [-2.22, 4.87, 34.85], [-0.69, 2.36, 33.75], [-2.23, 1.09, 32.92], [-0.69, 4.75, 32.09], [-2.23, 2.28, 31.06], [-0.69, 1.01, 30.21], [-2.23, 4.67, 29.33], [-0.69, 2.21, 28.3], [-2.23, 3.47, 27.43], [-0.69, 4.74, 26.57], [-2.22, 2.32, 25.54], [-0.69, 3.6, 24.69], [-2.25, 4.88, 23.87], [-0.71, 2.5, 22.77], [-2.23, 1.23, 21.95], [-0.65, 0.02, 21.18], [-5.31, 2.34, 36.31], [-3.77, 3.6, 35.73], [-5.31, 4.87, 34.85], [-3.77, 2.36, 33.75], [-5.31, 1.09, 32.92], [-3.77, 4.75, 32.09], [-5.31, 2.28, 31.06], [-3.77, 1.01, 30.21], [-5.31, 4.67, 29.33], [-3.77, 2.21, 28.3], [-5.31, 3.47, 27.43], [-3.77, 4.74, 26.57], [-5.3, 2.28, 25.56], [-3.78, 3.57, 24.7], [-5.34, 4.79, 23.85], [-3.84, 2.42, 22.81], [-5.34, 1.11, 21.88], [-3.68, 4.85, 21.19], [-8.39, 2.34, 36.31], [-6.85, 3.6, 35.73], [-8.39, 4.87, 34.85], [-6.85, 2.36, 33.75], [-8.39, 1.09, 32.92], [-6.85, 4.75, 32.09], [-8.39, 2.28, 31.06], [-6.85, 1.01, 30.21], [-8.39, 4.67, 29.33], [-6.85, 2.21, 28.3], [-8.39, 3.47, 27.43], [-6.85, 4.74, 26.57], [-8.39, 2.25, 25.57], [-6.85, 3.51, 24.72], [-8.4, 4.72, 23.87], [-6.9, 2.28, 22.84], [-8.39, 0.95, 21.97], [-6.81, 4.68, 21.13]], "relaxed_positions_A": [[-13.87, 4.71, 6.89], [-12.02, 0.96, 7.37], [-12.02, 3.28, 7.75], [-13.87, 1.69, 8.55], [-13.87, 3.92, 8.97], [-12.02, 0.26, 9.66], [-12.02, 2.71, 10.21], [-13.87, 1.48, 10.85], [-13.87, 4.1, 11.24], [-12.02, 0.84, 12.08], [-12.02, 3.48, 12.46], [-13.87, 2.25, 13.1], [-13.87, 4.7, 13.71], [-12.02, 1.03, 14.36], [-12.01, 3.29, 14.73], [-13.86, 1.6, 15.58], [-13.86, 3.86, 15.97], [-12.02, 0.16, 16.55], [-11.98, 2.61, 17.19], [-13.83, 1.47, 17.91], [-13.9, 4.06, 18.31], [-12.01, 0.67, 18.97], [-12.12, 3.15, 19.46], [-14.18, 2.42, 20.42], [-10.17, 4.71, 6.89], [-8.32, 0.96, 7.37], [-8.32, 3.28, 7.75], [-10.17, 1.69, 8.55], [-10.17, 3.92, 8.97], [-8.32, 0.26, 9.66], [-8.32, 2.71, 10.21], [-10.17, 1.48, 10.85], [-10.17, 4.1, 11.24], [-8.32, 0.84, 12.08], [-8.32, 3.48, 12.46], [-10.17, 2.25, 13.1], [-10.17, 4.7, 13.71], [-8.32, 1.03, 14.36], [-8.32, 3.29, 14.75], [-10.16, 1.59, 15.59], [-10.17, 3.84, 16.02], [-8.32, 0.15, 16.6], [-8.33, 2.59, 17.23], [-10.14, 1.3, 17.88], [-10.15, 3.92, 18.39], [-8.33, 0.68, 19.12], [-8.33, 3.06, 19.6], [-10.37, 2.05, 20.2], [-6.47, 4.71, 6.89], [-4.62, 0.96, 7.37], [-4.62, 3.28, 7.75], [-6.47, 1.69, 8.55], [-6.47, 3.92, 8.97], [-4.63, 0.26, 9.66], [-4.62, 2.71, 10.21], [-6.47, 1.48, 10.85], [-6.47, 4.1, 11.24], [-4.62, 0.84, 12.08], [-4.62, 3.48, 12.46], [-6.47, 2.25, 13.1], [-6.47, 4.7, 13.71], [-4.62, 1.03, 14.36], [-4.63, 3.29, 14.72], [-6.48, 1.59, 15.59], [-6.48, 3.85, 16.02], [-4.63, 0.16, 16.55], [-4.68, 2.62, 17.18], [-6.52, 1.31, 17.88], [-6.51, 3.92, 18.39], [-4.65, 0.68, 18.96], [-4.54, 3.15, 19.43], [-6.29, 2.07, 20.23], [-2.77, 4.71, 6.89], [-0.93, 0.96, 7.37], [-0.93, 3.28, 7.75], [-2.78, 1.69, 8.55], [-2.77, 3.92, 8.97], [-0.93, 0.26, 9.66], [-0.93, 2.71, 10.21], [-2.77, 1.48, 10.85], [-2.77, 4.1, 11.24], [-0.92, 0.84, 12.08], [-0.92, 3.48, 12.46], [-2.77, 2.25, 13.1], [-2.77, 4.7, 13.71], [-0.92, 1.03, 14.36], [-0.93, 3.3, 14.7], [-2.79, 1.6, 15.58], [-2.79, 3.86, 15.97], [-0.93, 0.19, 16.55], [-0.96, 2.66, 17.08], [-2.83, 1.48, 17.9], [-2.76, 4.08, 18.31], [-0.95, 0.89, 18.94], [-0.87, 3.24, 19.23], [-2.52, 2.43, 20.42], [-17.57, 4.71, 6.89], [-15.72, 0.96, 7.37], [-15.72, 3.28, 7.75], [-17.57, 1.69, 8.55], [-17.57, 3.92, 8.97], [-15.72, 0.26, 9.66], [-15.72, 2.71, 10.21], [-17.57, 1.48, 10.85], [-17.57, 4.1, 11.24], [-15.72, 0.84, 12.08], [-15.72, 3.48, 12.46], [-17.57, 2.25, 13.1], [-17.57, 4.7, 13.71], [-15.72, 1.03, 14.36], [-15.71, 3.3, 14.7], [-17.57, 1.61, 15.58], [-17.57, 3.88, 15.95], [-15.72, 0.19, 16.55], [-15.69, 2.65, 17.08], [-17.57, 1.57, 17.88], [-17.58, 4.2, 18.28], [-15.71, 0.88, 18.94], [-15.8, 3.25, 19.23], [-17.59, 2.42, 20.36], [-11.45, 2.35, 36.36], [-9.91, 3.61, 35.78], [-11.45, 4.88, 34.9], [-9.91, 2.37, 33.8], [-11.45, 1.1, 32.97], [-9.91, 4.76, 32.14], [-11.45, 2.29, 31.11], [-9.91, 1.02, 30.25], [-11.45, 4.67, 29.38], [-9.91, 2.22, 28.35], [-11.45, 3.48, 27.48], [-9.91, 4.75, 26.62], [-11.46, 2.3, 25.6], [-9.92, 3.52, 24.75], [-11.43, 4.82, 23.88], [-9.85, 2.26, 22.85], [-11.4, 1.1, 21.87], [-9.94, 4.61, 21.17], [-14.53, 2.35, 36.36], [-12.99, 3.61, 35.78], [-14.53, 4.88, 34.9], [-12.99, 2.37, 33.8], [-14.53, 1.1, 32.97], [-12.99, 4.76, 32.14], [-14.54, 2.29, 31.11], [-12.99, 1.02, 30.25], [-14.53, 4.67, 29.38], [-12.99, 2.22, 28.35], [-14.54, 3.48, 27.48], [-12.99, 4.75, 26.62], [-14.54, 2.34, 25.58], [-12.98, 3.58, 24.73], [-14.5, 4.9, 23.89], [-12.87, 2.43, 22.79], [-14.52, 1.27, 21.99], [-13.09, 4.9, 21.14], [-17.61, 2.35, 36.36], [-16.07, 3.61, 35.78], [-17.61, 4.88, 34.9], [-16.07, 2.37, 33.8], [-17.62, 1.1, 32.97], [-16.08, 4.76, 32.14], [-17.62, 2.29, 31.11], [-16.08, 1.02, 30.25], [-17.62, 4.67, 29.38], [-16.08, 2.22, 28.35], [-17.62, 3.48, 27.48], [-16.08, 4.75, 26.62], [-17.62, 2.35, 25.58], [-16.07, 3.63, 24.73], [-17.61, 4.93, 23.91], [-16.05, 2.51, 22.8], [-17.61, 1.3, 22.0], [-16.11, 0.05, 21.2], [-2.21, 2.35, 36.36], [-0.66, 3.61, 35.78], [-2.2, 4.88, 34.9], [-0.67, 2.37, 33.8], [-2.21, 1.1, 32.97], [-0.67, 4.76, 32.14], [-2.21, 2.29, 31.11], [-0.67, 1.02, 30.25], [-2.21, 4.67, 29.38], [-0.67, 2.22, 28.35], [-2.21, 3.48, 27.48], [-0.67, 4.75, 26.62], [-2.2, 2.34, 25.58], [-0.67, 3.64, 24.73], [-2.24, 4.91, 23.89], [-0.69, 2.52, 22.8], [-2.22, 1.28, 21.99], [-0.64, 0.06, 21.2], [-5.29, 2.35, 36.36], [-3.75, 3.61, 35.78], [-5.29, 4.88, 34.9], [-3.75, 2.37, 33.8], [-5.29, 1.1, 32.97], [-3.75, 4.76, 32.14], [-5.29, 2.29, 31.11], [-3.75, 1.02, 30.25], [-5.29, 4.67, 29.38], [-3.75, 2.22, 28.35], [-5.29, 3.48, 27.48], [-3.75, 4.75, 26.62], [-5.28, 2.3, 25.6], [-3.76, 3.59, 24.73], [-5.31, 4.82, 23.88], [-3.86, 2.45, 22.78], [-5.34, 1.11, 21.89], [-3.65, 4.91, 21.15], [-8.37, 2.35, 36.36], [-6.83, 3.61, 35.78], [-8.37, 4.88, 34.9], [-6.83, 2.37, 33.8], [-8.37, 1.1, 32.97], [-6.83, 4.76, 32.14], [-8.37, 2.29, 31.11], [-6.83, 1.02, 30.25], [-8.37, 4.67, 29.38], [-6.83, 2.22, 28.35], [-8.37, 3.48, 27.48], [-6.83, 4.75, 26.62], [-8.37, 2.28, 25.63], [-6.82, 3.53, 24.75], [-8.37, 4.75, 23.92], [-6.9, 2.27, 22.85], [-8.37, 0.92, 21.99], [-6.8, 4.63, 21.17]], "largest_force_eV_per_A": 0.049}, "run_times": ["structure search with the learned potential PET-MAD and D3 (228 atoms): 878 s on 16 vCPUs (AMD EPYC).", "r²SCAN+rVV10 relaxation of a slab in our DFT code, 5 runs (120 to 228 atoms): 334 to 1,777 s each on 16 vCPUs (AMD EPYC).", "r²SCAN+rVV10 single point of a slab in our DFT code, 3 runs (228 atoms): 516 to 1,050 s each on 60 vCPUs (AMD EPYC, Intel Xeon).", "r²SCAN+rVV10 single point of a slab in our DFT code, 2 runs (120 atoms): 233 to 251 s each on 16 vCPUs (AMD EPYC).", "r²SCAN+rVV10 relaxation of a slab in our DFT code, 2 runs (108 atoms): 786 to 1,448 s each on 16 vCPUs (AMD EPYC).", "r²SCAN+rVV10 single point of a slab in our DFT code, 2 runs (108 atoms): 372 to 512 s each on 16 vCPUs (AMD EPYC)."]}